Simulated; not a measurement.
{"material": "amorphous SrTiO₃", "defect": "Al in place of Ti", "method": "These results are calculated by density functional theory, in the hybrid HSE06 unless a key names another functional. The film is modelled by 6 periodic cells, with no surface, which were chosen from 8 for a low energy and a wide gap. First the learned potential PET-MAD-S 1.6 quenched them from the melt at about 60 K/ps, with springs to keep hot anions from pairing. r²SCAN then aged each by keeping whichever of over 100 local disturbances lowered it, and r²SCAN+rVV10 relaxed it to zero stress. Plain r²SCAN then relaxed its atoms once more. Each site is a random Ti atom of a cell. The film only relaxes about the defect, and isn't melted or annealed with it, so an impurity that was there during growth may be bonded otherwise. Our plane-wave PAW DFT code relaxed each charge at fixed volume and spin, first in r²SCAN (500 eV) from distorted starts and from the neighbouring charges' structures, and then in HSE06 (450 eV) from the best of those, at Γ. Spin–orbit coupling and zero-point motion are left out. Charged cells have Kumagai and Oba's correction, and vertical levels that of Gake et al., both in our own code, with the film's dielectric constants from perturbation theory in r²SCAN, at Γ in one to three of its cells.", "known_error": "In our tests, mostly on vacancies, H and main-group guests in oxides and nitrides, a site's thermodynamic level in HSE06 moved by 0.05 eV in VASP at the same structures (root mean square), by 0.2 in a cell four times as large, and by 0.2 with 60% more starts, which moved a mean of six sites by 0.1. Most hardly moved, and a few by 1 eV or more. Those starts moved HSE06's vertical levels by 0.4 eV, and formation energies in both HSE06 and r²SCAN by 0.2, apart from two sites in Si₃N₄. Where we compared them, HSE06's gaps of such cells lay from about 1.5 eV under measured ones (SiO₂ and AlN) to about 1 over (Nb₂O₅), so whether a level near an edge is in a real film's gap isn't settled.", "check_against_measurements": "In HSE06, eleven vertical levels in amorphous oxides were 0.9 eV from measured absorption, photoemission and detrapping energies (root mean square), which misses our bar of 0.6, though an absorption also has the attraction that these leave out. The error in a change was 1.2 eV, against 2.1 for predicting none. HSE06's thermodynamic levels in two silicate glasses failed against redox potentials in melts: under 80% of pairs were in order, and changes were worse than predicting none. A melt compensates each charge and these cells don't, and the errors follow the defect's charge, by about 1 eV for each unit.", "definitions": "A level is the Fermi level at which two relaxed charges are equal in energy, whatever barrier lies between them. A vertical level keeps the atoms of its first charge, and has no attraction between electron and hole. Each method's edges are its own highest filled and lowest empty levels of the same cell with nothing added. They can be tail states, and they and the film's own traps can lie on the miscoordinated atoms that a fast quench leaves. U is the level at which a charge gains an electron less that at which it loses one. It is given only at sites where every carrier is on or beside the defect, and the spin on the Al changes in both steps with no bond between anions made or broken, so its mean needn't be the difference of the mean levels. A carrier counts as spread if under about half of it lies in a sphere of 15 atoms' volume. So small a cell can't hold a shallow, hydrogen-like state. A state with no unpaired electron is spin-restricted. Each method has its own state of each charge, which is the lowest that it found, except that one with a spread carrier has to be 0.7 eV lower to count, and one with a carrier trapped elsewhere 0.5 eV. Charges that weren't tried can be lower, as the film itself can trap further carriers. A bond is any contact within 0.45 Å of the covalent radii's sum that no third atom bridges at over 80°. Formation energies have the Fermi level at the method's own valence edge, and exchange atoms with fcc Al and ω-Ti. They leave out what the glass itself gained, where undoing the defect shows a gain. If the Al held all the change, its formal valence would be the charge plus 4.", "charges_tried": ["0", "−1"], "sites": 6, "levels": [{"charges": "0/−1", "above_valence_edge_in_hse06_ev": {"mean": 1.07, "standard_deviation": 0.27, "sites": 6}, "below_conduction_edge_in_hse06_ev": {"mean": 3.73, "standard_deviation": 0.17, "sites": 6}, "above_valence_edge_by_site_in_hse06_ev": [1.25, 1.43, 0.92, 1.08, 1.13, 0.64], "above_valence_edge_in_r2scan_ev": {"mean": 0.49, "standard_deviation": 0.22, "sites": 6}, "notes_on_hse06": ["At all 6 sites the spin changes on the atoms beside the Al, and hardly on the Al itself."]}], "vertical_levels": [{"from_charge": "0", "to_charge": "−1", "above_valence_edge_in_hse06_ev": {"mean": 2.87, "standard_deviation": 0.35, "sites": 6}, "below_conduction_edge_in_hse06_ev": {"mean": 1.94, "standard_deviation": 0.21, "sites": 6}, "above_valence_edge_by_site_in_hse06_ev": [2.95, 3.29, 2.33, 2.9, 3.13, 2.59]}, {"from_charge": "−1", "to_charge": "0", "above_valence_edge_in_hse06_ev": {"mean": -0.02, "standard_deviation": 0.03, "sites": 4}, "below_conduction_edge_in_hse06_ev": {"mean": 4.87, "standard_deviation": 0.19, "sites": 4}, "above_valence_edge_by_site_in_hse06_ev": [-0.04, -0.02, 0.02, null, -0.04, null], "notes_on_hse06": ["At 3 of the 6 sites it lies within the valence band.", "At 2 of the 6 sites there is no value, as a carrier lay away from the defect, the orbital nearest the gap wasn't the defect's, the changed state wasn't found on it, or a calculation failed. The mean leaves such sites out."]}], "states_in_hse06": [{"charge": "0", "sites_by_where_its_carriers_lie": {"on or beside the defect": 6}, "sites_where_it_is_the_lowest_of_the_charges_tried_somewhere_in_the_gap": 6, "sites_by_unpaired_electrons": {"1": 6}, "sites_by_element_with_most_spin": {"O": 6}, "spin_on_the_added_Al_where_the_state_has_unpaired_electrons": {"mean": -0.01, "standard_deviation": 0.0, "sites": 6}, "bonds_of_the_added_Al": {"O": {"mean_number": 4.8, "mean_length_angstrom": 1.84}}, "formation_energy_in_r2scan_ev": {"mean": 3.12, "standard_deviation": 0.21, "sites": 6}}, {"charge": "−1", "sites_where_it_is_the_lowest_of_the_charges_tried_somewhere_in_the_gap": 6, "sites_by_unpaired_electrons": {"0": 6}, "bonds_of_the_added_Al": {"O": {"mean_number": 4.5, "mean_length_angstrom": 1.83}}, "formation_energy_in_r2scan_ev": {"mean": 3.61, "standard_deviation": 0.28, "sites": 6}}], "film": {"cells": 6, "atoms_in_a_cell": {"O": 63, "Sr": 21, "Ti": 21}, "atoms_of_all_its_cells_by_number_of_bonds_in_r2scan": {"O": {"2": 2, "3": 56, "4": 251, "5": 65, "6": 4}, "Sr": {"4": 1, "5": 1, "6": 40, "7": 49, "8": 28, "9": 6, "11": 1}, "Ti": {"4": 16, "5": 76, "6": 34}}, "density_in_r2scan_rvv10_g_per_cm3": 4.22, "static_dielectric_constant_in_r2scan": 15.33, "electronic_dielectric_constant_in_r2scan": 3.77, "gap_in_hse06_ev": 4.81, "gap_in_r2scan_ev": 3.46, "cells_found_to_trap_one_hole_stably_with_nothing_added_in_hse06": "6 of 6", "level_of_that_hole_above_valence_edge_in_hse06_ev": {"mean": 0.97, "standard_deviation": 0.1, "sites": 6}, "cells_found_to_trap_one_electron_stably_with_nothing_added_in_hse06": "6 of 6", "level_of_that_electron_above_valence_edge_in_hse06_ev": {"mean": 4.03, "standard_deviation": 0.15, "sites": 6}}, "run_times": ["a batch of r²SCAN relaxations in our DFT code, 50 runs (105 atoms): 13 to 511 s each on 16 vCPUs (AMD EPYC).", "a batch of HSE06 relaxations in our DFT code, 26 runs (105 atoms): 48 to 1,478 s each on 16 vCPUs (AMD EPYC).", "a batch of HSE06 single points in our DFT code, 6 runs (105 atoms): 47 to 4,015 s each on 16 vCPUs (AMD EPYC)."]}